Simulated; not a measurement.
{"formula": "MgPt2O6", "space_group": "P-31m", "property": "electric field gradients and quadrupole couplings", "method": {"name": "r²SCAN", "program": "dft", "known_error": "In our tests on 74 crystals, none a known magnet or with a U, 83 quadrupole couplings lay typically 10% from the measured ones, but small ones can be far off, and in four salts with nearly degenerate d orbitals Fe's Mössbauer splittings were mostly 1.6 to 3 times too large."}, "notes": ["The gradients are for atoms at rest. Vzz is the tensor's principal value of largest size. A coupling is the size of eQVzz/h, for the isotope's tabulated quadrupole moment Q (Stone, IAEA, INDC(NDS)-0833, 2021).", "Spin–orbit coupling is left out, which can move the gradients at and beside Pt. In our tests it moved some heavy elements' by next to nothing, and Bi's in Bi₂Se₃ by over half.", "The gradients are those of the magnetic state, whose order, uneven filling of the orbitals or slight distortion can give a site a gradient or an asymmetry that the structure's symmetry forbids. Where it makes a site's atoms differ, the largest is given. An NQR line leaves out the hyperfine field of that order, which would split it.", "The remaining notes are on the crystal's structure and ground state.", "Without a U, r²SCAN can turn an insulating oxide or halide with moments into a metal.", "r²SCAN can give a metal moments that are too large, or that the real one lacks, and can choose the wrong order."], "caution": "Some of these results are doubtful; see the notes after them.", "structure": {"cell": {"a": 5.145, "c": 4.316}, "sites": [["Mg", "1a", 0, 0, 0], ["Pt", "2d", "1/3", "2/3", 0.5], ["O", "6k", 0.3473, 0, 0.2578]], "relaxed_in": "r²SCAN", "starting_structure": "a calculated one from the Alexandria database"}, "values": {"sites": {"Mg": {"Vzz_1e21_V_per_m2": 0.19, "asymmetry": 0.0, "Vzz_axis": "along c", "isotope": "25Mg", "quadrupole_coupling_size_MHz": 0.9, "highest_NQR_line_MHz": 0.27}, "Pt": {"Vzz_1e21_V_per_m2": null}, "O": {"Vzz_1e21_V_per_m2": -9.56, "asymmetry": 0.52, "isotope": "17O", "quadrupole_coupling_size_MHz": 5.92, "highest_NQR_line_MHz": 1.69}}}, "ground_state": {"method": "r²SCAN", "program": "dft", "energy_above_hull_meV_per_atom": 91, "magnetic_order": "ferromagnetic"}, "notes_on_the_results": {"notes": ["In 10²¹ V/m², Vzz comes out as +7.29 (asymmetry 0.00) at Pt. That isn't given as a value, since it's what is left of large parts that cancel, on which our codes have disagreed.", "At O, a coarser mesh of k-points may change the gradient by up to a quarter, or by 0.04 × 10²¹ V/m² where it is small.", "The remaining notes are on the crystal's structure and ground state.", "The Pt ions lie on a symmetry axis and, by a rough count from the net moment, may have their d level partly filled, and no run started from a Jahn–Teller distortion that alternates from ion to ion. So r²SCAN could have missed a gap that needs such a distortion, or an order of the orbitals or charges.", "Spin–orbit coupling takes the ground state's density of states at the Fermi level from 0.26 to 0.38 per eV per atom."]}, "run_times": {"this_property": ["r²SCAN single point with electric field gradients, 2 runs (9 atoms, spin-polarised): 26 s (2,535 k-points) and 53 s (4,864 k-points) on 16 vCPUs (AMD EPYC)."]}}